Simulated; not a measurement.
{"formula": "Ba6Pt3Au", "space_group": "P2_1/m", "property": "plasma frequency and Fermi velocity", "method": {"name": "r²SCAN", "program": "The DFT code and BoltzTraP2 26.3.1", "known_error": "In our tests on 28 metals, its plasma frequencies missed the measured ones by 13% in the median and were mostly too high, most of all in the magnets Fe and FeSn, at 1.7 and 2.6 times the measured."}, "notes": ["BoltzTraP2 interpolated the bands from 4350 irreducible k-points. The sums over the Fermi surface are at 300 K, without spin–orbit coupling. The plasma frequency is Drude's, unscreened. All electrons are taken to have one mean free path λ, which isn't calculated. Correlations that make electrons heavier are left out."], "values": {"plasma_frequency_eV": 1.63, "rms_fermi_velocity_1e5_m_per_s": 2.48, "resistivity_times_mean_free_path_1e-16_ohm_m2": 49.6, "lowest_plasma_frequency_eV": 1.38, "highest_plasma_frequency_eV": 1.85, "resistivity_times_mean_free_path_along_best_axis_1e-16_ohm_m2": 40.8, "resistivity_times_mean_free_path_along_worst_axis_1e-16_ohm_m2": 65.2}, "structure": {"cell": {"a": 13.021, "b": 4.619, "c": 13.23, "beta": 109}, "sites": [["Ba", "2e", 0.04, 0.25, 0.3949], ["Ba", "2e", 0.1038, 0.25, 0.9394], ["Ba", "2e", 0.3798, 0.25, 0.5397], ["Ba", "2e", 0.5748, 0.25, 0.9081], ["Ba", "2e", 0.7127, 0.25, 0.2434], ["Ba", "2e", 0.7739, 0.25, 0.7357], ["Pt", "2e", 0.0595, 0.25, 0.1662], ["Pt", "2e", 0.3423, 0.25, 0.9209], ["Pt", "2e", 0.8014, 0.25, 0.5019], ["Au", "2e", 0.4486, 0.25, 0.3036]], "relaxed_in": "r²SCAN", "starting_structure": "a calculated one from the Alexandria database"}, "ground_state": {"method": "r²SCAN", "program": "dft", "energy_above_hull_meV_per_atom": 18, "magnetic_order": "none"}, "notes_on_the_results": {"notes": ["The plasma frequency is 1.85 eV at 11° from c, 1.61 at 11° from the normal to the bc plane and 1.38 along b, with a root mean square of 1.63. On their own k-mesh, these sums have 0.62 states per eV and atom at the Fermi level.", "The resistivity times λ is 40.8 × 10⁻¹⁶ Ω m² at 11° from c, 48.5 at 11° from the normal to the bc plane and 65.2 along b, with a harmonic mean of 49.6."]}, "run_times": {"this_property": ["r²SCAN single point with band energies, 18 runs (20 atoms, 60 k-points): from 24 s (bands at 30 k-points) to 3.0 min (bands at 725 k-points) on 16 vCPUs, summing to 28 min.", "BoltzTraP2, band interpolation and Boltzmann transport, 5 runs (20 atoms, 9 bands): from 2 s (30 irreducible k-points) to 10 s (1,534 irreducible k-points) on 4 vCPUs (AMD EPYC), summing to 20 s.", "BoltzTraP2, band interpolation and Boltzmann transport (20 atoms, 9 bands, 4,350 irreducible k-points): 42 s on 32 vCPUs (AMD EPYC).", "Together these used 7.8 vCPU-hours."]}}